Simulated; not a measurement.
{"material": "amorphous La₆₀Al₂₁Hf₁₉ oxide", "nominal_atomic_percent": {"Al": 8.09, "Hf": 7.32, "La": 23.12, "O": 61.46}, "how_its_cells_were_made": "The learned potential PET-MAD-S 1.6 cooled 6 melts of about 98 atoms (starting temperature 3600 to 4400 K) at 80 to 97 K/ps, with its pressure corrected to DFT's, to 45% of their starting temperature, and then to 300 K in a few ps. VASP, in r²SCAN+rVV10 without spin, then relaxed each glass's atoms and volume at 0 K. Springs kept the hot anions from pairing. So fast a quench leaves more disorder than a real glass has, and the composition may really crystallise or unmix.", "cells": 6, "density": {"method": "The volume that VASP's r²SCAN+rVV10 gave after the learned potential's quench.", "known_error": "It was 4% from the measured density (root mean square) in 45 oxide glasses and dense films.", "g_per_cm3": 6.33}, "thermal_conductivity": {"method": "Calculated by the harmonic theory of Allen and Feldman, in r²SCAN+rVV10 without spin, by our plane-wave PAW DFT code. That relaxed each cell's atoms again at its volume, to 0.003 eV/Å, and found its force constants by perturbation theory, at 500 eV and Γ. They were interpolated to 4×4×4 wavevectors, with the long-ranged forces of the Born charges. A mode's diffusivity sums its couplings to the others by the heat flux, and we gave that sum's delta function a Gaussian's standard deviation of 0.94 to 0.98 meV, which is four spacings of the lower half of the modes. The modes have Bose–Einstein statistics, and the structure is frozen at every temperature. Anharmonicity, the long free paths of sound waves, any electrons' heat and a film's interfaces are left out.", "known_error": "It usually reads low, and it failed its check on films. For about 55 bulk oxide glasses at room temperature, it gave a median 0.8 of the measured value, and 0.65 to 1.1 for eight in ten. About a quarter of those were measured as diffusivities, which we multiplied by our own heat capacities. For 19 oxide and nitride films the median was 0.8 too, but that range was 0.5 to 1.6, and it predicted the changes between one laboratory's films no better than assuming none. In–Zn and In–Ga–Zn oxides read 0.45 to 0.75, and no oxide of Hf or Zr could be checked. Other temperatures are nearly unchecked, and the cold values can be much lower still, as Si₃N₄'s was at 100 K.", "numerical_tests": "In tests on three to fourteen oxide cells each, other k-points, a higher cutoff or HSE06 moved the value at 300 K by under 2%. Twice the atoms moved Al₂O₃'s by 2%, and SiO₂'s by −1 ± 8%. VASP's force constants, with our own sum, agreed within 3% in two cells.", "at_300_k_w_per_m_k": 0.734, "its_standard_error_over_the_cells": 0.01, "by_cell_at_300_k_w_per_m_k": {"1": 0.697, "2": 0.745, "3": 0.731, "4": 0.732, "5": 0.715, "6": 0.784}, "thermal_diffusivity_at_300_k_mm2_per_s": 0.335, "by_temperature_w_per_m_k": {"100 K": 0.4, "150 K": 0.535, "200 K": 0.628, "250 K": 0.691, "300 K": 0.734, "400 K": 0.786, "500 K": 0.814, "600 K": 0.831}}, "minimum_thermal_conductivity": {"method": "Cahill and Pohl's formula, for comparison, with the speeds of sound from Voigt's averages of VASP's r²SCAN+rVV10 elastic constants. For those a learned potential proposed how the ions follow a strain.", "known_error": "For about 75 oxides and nitrides, the value at 300 K was a median 1.0 times the measured one, and 0.7 to 1.6 for eight in ten. Such cells' Young's moduli average about a fifth under the measured ones, so the speeds are probably a tenth low.", "longitudinal_and_transverse_speeds_km_per_s": [4.6, 2.35], "at_300_k_w_per_m_k": 0.78, "at_high_temperature_w_per_m_k": 0.85}, "thermodynamics": {"method": "Our harmonic sums over the same r²SCAN+rVV10 modes of our DFT code, at constant volume.", "known_error": "They weren't checked against measurements. They leave out anharmonicity, expansion, the glass transition and the configurational entropy.", "heat_capacity_j_per_g_k": {"100 K": 0.163, "150 K": 0.233, "200 K": 0.284, "250 K": 0.32, "300 K": 0.346, "400 K": 0.379, "500 K": 0.397, "600 K": 0.408}, "vibrational_entropy_at_300_k_j_per_k_and_mole_of_atoms": 23.0, "zero_point_energy_mev_per_atom": 60.6}, "vibrations": {"method": "Our sums over the same harmonic r²SCAN+rVV10 modes and Allen–Feldman diffusivities of our DFT code, with the cells pooled. A participation ratio is 1 where all atoms share a mode's energy equally.", "known_error": "They weren't checked against measurements. In four cells of various glasses, VASP's wavenumbers agreed within about 5 cm⁻¹ (root mean square). So small a cell describes the lowest band poorly, and overstates a localised mode's participation ratio.", "columns": ["per cent of the modes", "their mean diffusivity in mm²/s", "per cent of the conductivity at 300 K", "their mean participation ratio at Γ", "per cent of the infrared intensity at Γ, by the Born charges of every cell"], "by_wavenumber_per_cm": {"0 to 50": [2.8, 0.723, 7.7, 0.19, 0.4], "50 to 100": [10.4, 0.462, 17.9, 0.24, 1.8], "100 to 150": [11.3, 0.383, 15.8, 0.29, 4.0], "150 to 200": [10.1, 0.303, 10.9, 0.37, 7.8], "200 to 250": [8.8, 0.246, 7.4, 0.4, 11.5], "250 to 300": [8.8, 0.287, 8.2, 0.37, 15.9], "300 to 350": [8.2, 0.31, 7.8, 0.34, 12.2], "350 to 400": [7.0, 0.322, 6.5, 0.33, 9.3], "400 to 450": [6.3, 0.319, 5.4, 0.34, 6.8], "450 to 500": [5.4, 0.332, 4.5, 0.32, 6.1], "500 to 550": [4.7, 0.296, 3.2, 0.28, 3.9], "550 to 600": [3.3, 0.263, 1.8, 0.21, 4.0], "600 to 650": [2.9, 0.202, 1.1, 0.16, 3.6], "650 to 700": [2.8, 0.146, 0.7, 0.14, 3.4], "700 to 750": [3.1, 0.123, 0.6, 0.11, 3.4], "750 to 800": [2.1, 0.118, 0.3, 0.08, 2.9], "800 to 850": [1.4, 0.089, 0.1, 0.05, 2.4], "850 to 900": [0.4, 0.036, 0.0, 0.04, 0.6], "900 to 950": [0.1, 0.009, 0.0, 0.02, 0.1]}}, "dielectric_response": {"method": "Perturbation theory in r²SCAN+rVV10 by our DFT code, on a shifted 2×2×2 mesh, with the ions' part from the harmonic modes at Γ. One soft mode can dominate that part in a cell, so these are medians over every cell.", "known_error": "These weren't themselves checked against measurements. In 356 oxide cells both constants were a median 2% above those of a method in VASP, whose static constant erred by about 25% against measured oxides. That one was 1.6 to 1.8 times too high for five of nine films with much La or Zr, and only 0.4 to 0.6 of the four highest measured constants, those of Nb₂O₅, SrTa₂O₆, LaLuO₃ and a bismuth borate.", "electronic_dielectric_constant": 4.01, "static_dielectric_constant": 21.7, "mean_born_charges_e": {"Al": 2.71, "Hf": 4.68, "La": 4.08, "O": -2.44}}, "run_times": ["r²SCAN+rVV10 relaxation, perturbation theory with a field and Allen–Feldman sums in our DFT code, 6 runs (96 to 101 atoms): 585 to 881 s each on 16 vCPUs (AMD EPYC)."]}